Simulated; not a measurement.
{"formula": "BaAuScS3", "space_group": "P2_1/m", "property": "band gap under pressure", "method": {"name": "r²SCAN, from cells of slightly less and more volume with the shape and atoms relaxed, at 0 K", "program": "dft", "known_error": "In our tests of r²SCAN on nine mostly stiff crystals without moments, the gap's dE/d ln V was on average 1.0 eV from the measured one and its dE/dP 7 meV per GPa, though a soft crystal's error per GPa can be many times that."}, "notes": ["The remaining notes are on the crystal's structure and ground state.", "The ground state's two gaps alone don't show whether spin–orbit coupling has inverted the bands."], "caution": "Some of these results are doubtful; see the notes after them.", "values": {"gap_slope_with_pressure_meV_per_GPa": -13.5, "gap_slope_with_log_volume_eV": 0.77, "least_direct_gap_slope_with_log_volume_eV": 0.77, "hydrostatic_bulk_modulus_GPa": 57.0}, "structure": {"cell": {"a": 8.078, "b": 3.964, "c": 9.141, "beta": 107.84}, "sites": [["Ba", "2e", 0.2206, 0.25, 0.2515], ["Au", "2e", 0.1189, 0.25, 0.5879], ["Sc", "2e", 0.6764, 0.25, 0.1566], ["S", "2e", 0.1093, 0.25, 0.8617], ["S", "2e", 0.5473, 0.25, 0.863], ["S", "2e", 0.7112, 0.25, 0.4526]], "relaxed_in": "r²SCAN", "starting_structure": "a calculated one from the Open Quantum Materials Database"}, "ground_state": {"method": "r²SCAN", "program": "dft", "energy_above_hull_meV_per_atom": 102, "band_gap_eV": 0.25, "band_gap_with_spin_orbit_eV": 0.21, "magnetic_order": "none"}, "notes_on_the_results": {"notes": ["With 1% less and more volume (steps of 0.01 in ln V), and the shape and atoms relaxed, the pressure changes by +0.58 and −0.56 GPa, which is a bulk modulus of 57.0 GPa. Each 1% of volume changes a by 0.51%, b by 0.26% and c by 0.23%, and the angles too.", "The r²SCAN gap changes by −7 meV when squeezed and by +8 meV when stretched, so dE/d ln V is 0.77 eV and dE/dP is −13.5 meV per GPa.", "The gap stays direct, so the least direct gap has nearly the same slope.", "A slope of under 1 eV in the volume is within the method's error, so even its sign is unsure.", "Spin–orbit coupling may invert the bands, and these values, which leave it out, could then be far off.", "The remaining notes are on the crystal's structure and ground state.", "In r²SCAN, a gap as narrow as this crystal's is often half the real one, or less."]}, "run_times": {"this_property": ["r²SCAN relaxation in a fixed cell, 7 runs (12 atoms, 144 k-points): from 8 s (1 step) to 21 s (4 steps) on 16 vCPUs (AMD EPYC), summing to 1.8 min.", "r²SCAN single point with band energies, 3 runs (12 atoms): from 10 s (84 k-points, bands at 157 k-points) to 13 s (80 k-points, bands at 141 k-points) on 16 vCPUs (AMD EPYC), summing to 36 s.", "Together these used 38 vCPU-minutes."]}}